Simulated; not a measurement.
{"film": "amorphous Ga₂O₃", "defect": "an oxygen vacancy", "method": "Plane-wave PAW DFT in VASP 6.6.1, with the potentials In_d, Ga_d_GW, Zn, O and H, at 450 eV, in a periodic amorphous cell of about 72 metal atoms, made self-consistent at the one k-point (¼, ¼, ¼). Each run begins with a rough one in PBEsol, which in a charged cell gives a BRMIX warning, as it starts from neutral atoms. Every run is a single point at a structure that r²SCAN relaxed in our DFT code, in a cell that a learned potential had quenched. A defect's structure is a minimum from a search about one site. It needn't be the lowest there, nor its charge the stable one. The cell has one defect for about 100 O, and a uniform background cancels any charge. Its O are matched to the perfect film's by the least movement, which also names any vacant site, and a distance from the defect is from the nearest of that site and its H. r²SCAN and LAK are meta-GGAs, and HSE06 is a screened hybrid. A quadrupole coupling, as NMR sees it, is C_Q = eQV_zz/h, where V_zz is the largest principal value in size of the electric field gradient at the nucleus, with the atoms at rest and no spin. η is that tensor's asymmetry, from 0 to 1, and near 1 the sign of C_Q means little. Q is 2.85783 for ²H, −25.58 for ¹⁷O, 772 for ¹¹⁵In, 107 for ⁷¹Ga and 122 for ⁶⁷Zn, in mb (Pyykkö, Mol. Phys. 116, 1328, 2018), the last good to 8%. The cores are frozen, so their polarisation is left out. The atoms described are any H, any hydroxyl's O, the nearest metal to any H on metal and, where electrons are trapped, the nearby metal or pair of metals whose spheres gain most s electrons in r²SCAN. Beside an H, those must also match the metals that hold the electrons in our DFT code. If that leaves no O or no metal, the most changed one is added, which is that within 4 Å whose 1s level the defect moves most, up or down. In, Ga and Zn count as bonded to O within 2.65, 2.35 and 2.5 Å, and to H within 2.45, 2.2 and 2.25, and H to O within 1.3.", "film's_making": "The film is modelled by 8 cubic, periodic and stoichiometric cells of 180 atoms, with no surface and no hydrogen of their own. A learned potential cooled each from a melt, at 10 K/ps from 1,900 to 700 K, at no pressure. r²SCAN relaxed the cells to zero pressure, though a cube keeps a shear stress of about 1 GPa, and aged them: it put a vacancy (neutral, and +2) or a proton at each O, or a hydride beside each metal atom, relaxed, undid that and relaxed again, and kept any form that was over 0.04 eV lower with no O–O or metal–metal bond. A wider search can still find lower ones. A sputtered or ALD film isn't made so, and its structure may differ.", "known_errors": "Against PySCF's r²SCAN with all electrons in 11 small molecules, the gradients at In, Ga and Zn were on average 10 to 12% too small with the usual potentials, and 2 to 4% with semicore ones, which free the next s and p shells. With either they were about 4% too small at O, and 3% too large at H. In four cells of amorphous InGaZnO₄, semicore potentials raised In's by 10%, Ga's by 9% and Zn's by 4%. No value here is corrected for that. In five defects' cells with the usual potentials, a cutoff of 600 eV or four k-points moved an element's in r²SCAN by under 1% on average. No larger cell was tried, and no second code has repeated a film.", "lab_check": "Against seven measured couplings of Zn, Ga and O in crystalline oxides and hydroxides, r²SCAN's median miss was 20%, which misses our bar of 15%, LAK's 20% and HSE06's 18%. r²SCAN's were 20 to 26% too small at three Ga, 43% at the one Zn, and up to 17% too large at three O. With semicore potentials, which we tried afterwards, its median miss was 18%. We found none at In or H, or in a film.", "series": "Quadrupole couplings: oxygen vacancies in amorphous Ga₂O₃", "cell": {"name": "cell 1, site 107", "atoms_with_no_defect": "Ga72 O108", "side_Å": 12.95, "film's_density_g/cm³": 5.26}, "charge": "0", "metals_about_the_vacant_site_in_the_perfect_film": "Ga2", "atoms_within_4_Å_of_the_defect_or_described_below,_by_their_numbers_in_this_cell,_xyz_in_Å": "the vacant site: 0.00 0.00 0.00; Ga 44: -0.23 -1.09 -0.59; Ga 9: -1.04 0.99 0.79; O 155: 1.51 0.26 2.09; O 174: 0.92 -1.97 -1.78; O 142: -0.78 -2.75 0.29; O 100: -1.70 -1.58 -1.89; Ga 41: 2.87 -0.38 0.94; O 84: -2.47 1.89 -0.18; O 103: 3.02 -0.37 -0.86; O 99: -1.65 0.92 2.59; O 78: -0.60 2.94 1.27; O 157: 0.21 0.02 -3.29; O 76: -0.55 -1.72 2.91; Ga 59: 1.21 -1.30 3.04; O 96: 2.05 2.49 -1.44; O 83: 2.25 -2.17 1.73; Ga 15: -1.90 -2.49 1.92; Ga 38: -2.37 -2.88 -0.75; Ga 22: -0.29 -1.80 -3.34; O 106: 3.27 1.70 1.00; O 141: -3.29 -1.99 0.59; Ga 68: 2.75 -1.74 -2.14; Ga 2: 2.02 2.03 2.66; Ga 43: 3.19 1.10 -2.03", "about_this_form": ["The film doesn't go back once this defect is undone, so its changes include a lasting rearrangement."], "nuclei": [{"nucleus": "¹⁷O of atom 83", "is": "the most changed O within 4 Å", "neighbours_(and_how_many_O_each_metal_has)": "Ga at 1.85 Å (4 O), Ga at 1.89 Å (4 O), Ga at 2.05 Å (5 O)", "from_the_defect_Å": 3.57, "in_the_perfect_film": "Ga at 1.93 Å (4 O), Ga at 1.94 Å (4 O), Ga at 2.07 Å (5 O), Ga at 2.30 Å (5 O)", "moved_from_there_Å": 0.49, "in_the_perfect_film_in_r²SCAN": {"C_Q_MHz": -4.05, "η": 0.62}, "C_Q_MHz": {"r²SCAN": 5.47, "LAK": 5.14, "HSE06": 5.66}, "η": {"r²SCAN": 0.65, "LAK": 0.66, "HSE06": 0.65}}, {"nucleus": "⁷¹Ga of atom 44", "is": "a metal with a share of the trapped electrons", "neighbours": "O at 1.87, 1.96 and 2.02 Å; nearest metal Ga at 2.63 Å", "from_the_defect_Å": 1.26, "in_the_perfect_film": "O at 1.80, 1.84, 1.86 and 1.94 Å; nearest metal Ga at 2.98 Å", "moved_from_there_Å": 1.19, "s_electrons_gained_in_r²SCAN": 0.1, "in_the_perfect_film_in_r²SCAN": {"C_Q_MHz": -12.4, "η": 0.71}, "C_Q_MHz": {"r²SCAN": -30.6, "LAK": -31.7, "HSE06": -32.1}, "η": {"r²SCAN": 0.66, "LAK": 0.64, "HSE06": 0.64}}, {"nucleus": "⁷¹Ga of atom 9", "is": "a metal with a share of the trapped electrons", "neighbours": "O at 1.90, 1.95 and 2.06 Å; nearest metal Ga at 2.63 Å", "from_the_defect_Å": 1.64, "in_the_perfect_film": "O at 1.77, 1.87, 1.90 and 2.00 Å; nearest metal Ga at 2.91 Å", "moved_from_there_Å": 0.17, "s_electrons_gained_in_r²SCAN": 0.09, "in_the_perfect_film_in_r²SCAN": {"C_Q_MHz": 30.0, "η": 0.93}, "C_Q_MHz": {"r²SCAN": 27.7, "LAK": 28.3, "HSE06": 28.7}, "η": {"r²SCAN": 0.84, "LAK": 0.87, "HSE06": 0.85}}], "other_atoms_within_4_Å": {"columns": "the atom (and its neighbours), its distance from the defect in Å, C_Q in MHz in the perfect film in r²SCAN, the same here in r²SCAN, LAK and HSE06, and η here in r²SCAN", "rows": ["O 155 (Ga3) 2.59 4.87 3.44 3.23 3.58 0.24", "O 174 (Ga3) 2.81 5.51 5.61 5.30 5.77 0.65", "O 142 (Ga4) 2.87 3.06 1.88 1.79 1.89 0.95", "O 100 (Ga4, was Ga3) 2.99 6.06 2.38 -2.24 2.54 0.97", "Ga 41 (5 O) 3.05 -23.9 22.5 22.6 23.0 0.77", "O 84 (Ga3) 3.12 5.48 5.35 4.99 5.52 0.39", "O 103 (Ga3) 3.16 5.69 5.24 4.83 5.45 0.65", "O 99 (Ga3) 3.20 5.38 5.50 5.15 5.68 0.66", "O 78 (Ga4) 3.26 -4.39 -4.40 -4.24 -4.49 0.28", "O 157 (Ga3) 3.30 4.95 3.73 3.51 3.84 0.79", "O 76 (Ga3) 3.43 -4.71 -4.55 -4.29 -4.72 0.98", "Ga 59 (4 O, was 5 O) 3.52 21.7 16.1 16.4 16.7 0.13", "O 96 (Ga3) 3.53 5.77 5.37 4.92 5.60 0.08", "Ga 15 (5 O) 3.67 -17.9 18.3 18.5 19.0 0.81", "Ga 38 (4 O) 3.80 19.4 -20.1 -20.2 -20.9 0.99", "Ga 22 (5 O, was 4 O) 3.81 -13.9 23.5 23.7 24.2 0.64", "O 106 (Ga4) 3.82 -3.56 -3.38 -3.25 -3.48 0.17", "O 141 (Ga3) 3.89 5.33 5.14 4.77 5.36 0.78", "Ga 68 (5 O) 3.90 -21.0 -18.9 -19.1 -19.5 0.09", "Ga 2 (5 O) 3.91 17.4 14.6 14.6 15.0 0.54", "Ga 43 (4 O) 3.93 -20.2 -19.3 -19.3 -20.2 0.40"]}, "run_times": ["r²SCAN ground state, with core levels and field gradients, in VASP, 2 runs (179 to 180 atoms): 457 to 492 s each on 16 vCPUs (AMD EPYC).", "LAK ground state, with core levels and field gradients, in VASP (179 atoms): 942 s on 16 vCPUs (AMD EPYC).", "HSE06 ground state, with core levels and field gradients, in VASP (179 atoms): 2,706 s on 16 vCPUs (Intel Xeon)."]}